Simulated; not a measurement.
{"formula": "Bi2Pd3RhO8", "space_group": "P-1", "property": "electric field gradients and quadrupole couplings", "method": {"name": "r²SCAN", "program": "dft", "known_error": "In our tests on 74 crystals, 83 quadrupole couplings of various elements lay typically 10% from the measured ones, and within 25% four times in five, though small ones can be far off."}, "notes": ["The gradients are for atoms at rest. Vzz is the tensor's principal value of largest size. A coupling is the size of eQVzz/h, for the isotope's tabulated quadrupole moment Q (Stone, IAEA, INDC(NDS)-0833, 2021, and for Bi arXiv:2503.19488). A site's number counts its element's sites in the structure's order. The gradients are calculated with harder PAW data than usual, which can change the gradients at elements other than Bi by about a tenth.", "Spin–orbit coupling is left out, which can move the gradients at and beside Bi. In our tests it moved some heavy elements' by next to nothing, and Bi's in Bi₂Se₃ by over half."], "caution": "Some of these results are doubtful; see the notes after them.", "structure": {"cell": {"a": 5.596, "b": 6.06, "c": 6.455, "alpha": 114.63, "beta": 96.45, "gamma": 110.57}, "sites": [["Bi", "2i", 0.3611, 0.2459, 0.6511], ["Pd", "1a", 0, 0, 0], ["Pd", "1d", 0.5, 0, 0], ["Pd", "1g", 0, 0.5, 0.5], ["Rh", "1c", 0, 0.5, 0], ["O", "2i", 0.0169, 0.8642, 0.2393], ["O", "2i", 0.1463, 0.3967, 0.2273], ["O", "2i", 0.3371, 0.861, 0.6471], ["O", "2i", 0.3785, 0.6477, 0.9922]], "relaxed_in": "r²SCAN", "starting_structure": "a guess, made by putting other elements into another crystal's structure, and relaxing or resizing it with learned potentials"}, "values": {"sites": {"Bi": {"Vzz_1e21_V_per_m2": -31.9, "asymmetry": 0.51, "Vzz_axis": "at 66° to its shortest bond (to O)", "isotope": "209Bi", "quadrupole_coupling_size_MHz": 326, "highest_NQR_line_MHz": 53.1}, "Pd1": {"Vzz_1e21_V_per_m2": null}, "Pd2": {"Vzz_1e21_V_per_m2": null}, "Pd3": {"Vzz_1e21_V_per_m2": null}, "Rh": {"Vzz_1e21_V_per_m2": 4.86, "asymmetry": 0.73}, "O1": {"Vzz_1e21_V_per_m2": -5.8, "asymmetry": 0.34, "isotope": "17O", "quadrupole_coupling_size_MHz": 3.59, "highest_NQR_line_MHz": 1.05}, "O2": {"Vzz_1e21_V_per_m2": -5.34, "asymmetry": 0.42, "isotope": "17O", "quadrupole_coupling_size_MHz": 3.31, "highest_NQR_line_MHz": 0.96}, "O3": {"Vzz_1e21_V_per_m2": -8.41, "asymmetry": 0.1, "isotope": "17O", "quadrupole_coupling_size_MHz": 5.2, "highest_NQR_line_MHz": 1.56}, "O4": {"Vzz_1e21_V_per_m2": 4.32, "asymmetry": 0.7, "isotope": "17O", "quadrupole_coupling_size_MHz": 2.68, "highest_NQR_line_MHz": 0.745}}}, "ground_state": {"method": "r²SCAN", "program": "dft", "energy_above_hull_meV_per_atom": 0, "magnetic_order": "none"}, "notes_on_the_results": {"notes": ["In 10²¹ V/m², Vzz comes out as −3.34 (asymmetry 0.67) at Pd1, +2.7 (asymmetry 0.78) at Pd2 and +5.43 (asymmetry 0.78) at Pd3. That isn't given as a value, since it's what is left of large parts that cancel, on which our codes have disagreed.", "By Löwdin's projections, Bi's p orbital along the axis of Vzz holds 0.62 electrons, and the two across it 0.53 each on average. These counts move charge from anions to cations, so they compare only between sites with like neighbours, and to about 0.03 electron. In our tests an imbalance of under 0.2 electron followed the gradient poorly.", "At Rh, O1, O2, O3 and O4, a coarser mesh of k-points may change the gradient by up to a quarter, or by 0.04 × 10²¹ V/m² where it is small.", "The remaining notes are on the crystal's structure and ground state.", "The ground state's Fermi level lies about 0.5 eV below a gap of about 0.6 eV, with 1 hole between them for every 14 atoms."]}, "run_times": {"this_property": ["r²SCAN single point with electric field gradients, 2 runs (14 atoms, 800 eV cutoff): 63 s (576 k-points) and 97 s (1,200 k-points) on 16 vCPUs (AMD EPYC).", "r²SCAN single point (14 atoms, 576 k-points): 36 s on 16 vCPUs (AMD EPYC).", "Together these used 52 vCPU-minutes."]}}